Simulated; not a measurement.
{"formula": "BaCr2(P2O7)2", "space_group": "P-1", "property": "lattice thermal conductivity", "of": {"temperature_K": 600}, "method": {"name": "the phonons' Boltzmann equation with three-phonon, four-phonon and isotope scattering but none by spins, and wave-like tunnelling between branches, on forces from r²SCAN+U", "program": "The DFT code, phono3py 4.13 and FourPhonon 1.3, with our own scripts for the force constants", "known_error": "In our test of r²SCAN near 300 K on 44 crystals that are bonded in three dimensions, it lay typically 13% above single crystals' measured values and 50% above polycrystals', and one in ten was off by a factor of 2. None of those was a metal or a magnet, or held hydrogen."}, "notes": ["The crystal is taken as perfectly ordered, and any mixing of its elements on one kind of site, as in a solid solution, would usually lower the conductivity, and greatly if their masses differ widely.", "The conductivity is a mean over directions, for the perfect lattice as it is at 0 K, whether or not that survives to this temperature.", "The force constants were fitted to the forces in 70 randomly displaced supercells, with Born charges found by perturbation theory with PBEsol+U, on the crystal as relaxed in that, with a U of 2.8 eV on Cr.", "The forces are those of the antiferromagnetic state that was calculated, at 0 K. Heat that the spins carry is left out, and so is their scattering of phonons. That scattering would lower the lattice's part, above all where the spins are disordered. In our test at 300 K, MnF₂, MnO and MnTe, and NiO and Fe₂O₃ with a U, came out at 0.7 to 1.4 times their measured conductivities, but Cr₂O₃ at 3.4 times.", "The strongest bonds set the cubic forces' share, which says little of a loosely held atom.", "The carriers' medians are weighted by the heat that each mode carries, and that of the free path needn't be the product of the other two. These medians follow whichever modes still carry the heat, so more scattering can raise them.", "Branches are counted from the lowest at each wavevector.", "The phonons' mesh has 343 wavevectors, and a listed mode's share of the heat is that of all its equivalent wavevectors together. The modes nearest Γ also stand for the longer waves that the mesh misses, so their shares, and those of the lowest frequencies, depend on the mesh.", "Tunnelling between branches is in the conductivity, and is left out of the shares of the heat and of the medians.", "The grains' walls are taken to scatter every phonon. The values by axis within one grain have the bulk crystal's tunnelling.", "The heat capacity and the diffusivity too are the vibrations' alone.", "Wavevectors q are in the reciprocal axes of the conventional cell.", "The remaining notes are on the crystal's structure and ground state.", "In our tests on oxides, the gap in r²SCAN with a U missed measured ones by 0.5 eV on average, and was about as often too wide as too narrow.", "r²SCAN+U can choose the wrong magnetic order, or give one to a crystal that really has none."], "values": {"conductivity_W_per_m_K": 2.5, "conductivity_by_axis_W_per_m_K": {"a": 2.5, "b": 2.4, "c": 2.5}, "principal_conductivities_W_per_m_K": [2.3, 2.5, 2.6], "isotopically_pure_conductivity_W_per_m_K": 2.5, "conductivity_in_100_nm_grains_W_per_m_K": 2.1, "conductivity_by_axis_within_one_100_nm_grain_W_per_m_K": {"a": 2.2, "b": 2.1, "c": 2.0}, "frequency_below_which_heat_is_carried_in_100_nm_grains_cm-1": {"50%": 97, "90%": 369}, "percent_of_heat_by_the_lowest_three_branches_in_100_nm_grains": 47, "lattice_thermal_diffusivity_mm2_per_s": 0.92, "isochoric_heat_capacity_MJ_per_m3_K": 2.69, "heat_carriers": {"median_free_path_nm": 8.5, "median_speed_km_per_s": 2.8, "median_lifetime_ps": 3.2, "percent_of_heat_capacity_that_carries_half_the_heat": 1.1}, "frequency_below_which_heat_is_carried_cm-1": {"50%": 77, "90%": 335}, "percent_of_heat_by_frequency_cm-1": {"0 to 100": 59, "100 to 200": 20, "200 to 300": 8, "300 to 400": 6, "400 to 500": 2, "500 to 600": 1, "over 600": 4}, "percent_of_heat_by_branch": {"1": 15, "2": 23, "3": 18, "4": 6, "5": 4, "6": 3, "7 to 63": 31}, "modes_that_carry_the_most_heat": [{"branch": 1, "at": "q = (0, 0, 1/7)", "equivalent_wavevectors": 2, "frequency_cm-1": 20, "speed_km_per_s": 3.1, "lifetime_ps": 75, "percent_of_heat": 4.6}, {"branch": 2, "at": "q = (0, 0, 1/7)", "equivalent_wavevectors": 2, "frequency_cm-1": 23, "speed_km_per_s": 3.5, "lifetime_ps": 41, "percent_of_heat": 3.2}, {"branch": 3, "at": "q = (0, 0, 1/7)", "equivalent_wavevectors": 2, "frequency_cm-1": 36, "speed_km_per_s": 5.3, "lifetime_ps": 15, "percent_of_heat": 2.5}, {"branch": 1, "at": "q = (1/7, 0, 0)", "equivalent_wavevectors": 2, "frequency_cm-1": 28, "speed_km_per_s": 3.5, "lifetime_ps": 24, "percent_of_heat": 2.3}, {"branch": 2, "at": "q = (0, 1/7, 0)", "equivalent_wavevectors": 2, "frequency_cm-1": 30, "speed_km_per_s": 3.7, "lifetime_ps": 19, "percent_of_heat": 2.1}, {"branch": 1, "at": "q = (1/7, −1/7, 0)", "equivalent_wavevectors": 2, "frequency_cm-1": 31, "speed_km_per_s": 3.0, "lifetime_ps": 25, "percent_of_heat": 1.9}, {"branch": 3, "at": "q = (0, 1/7, 0)", "equivalent_wavevectors": 2, "frequency_cm-1": 56, "speed_km_per_s": 5.9, "lifetime_ps": 6.4, "percent_of_heat": 1.9}, {"branch": 3, "at": "q = (1/7, 0, 0)", "equivalent_wavevectors": 2, "frequency_cm-1": 53, "speed_km_per_s": 4.8, "lifetime_ps": 7.8, "percent_of_heat": 1.5}], "heat_capacity_weighted_anharmonic_linewidth_percent_of_frequency": 2.5, "cubic_forces_at_classical_thermal_displacements_percent_of_harmonic": 18, "four_phonon_percent_of_heat_carrying_phonons_scattering": 13, "tunnelling_percent_of_conductivity": 19}, "structure": {"cell": {"a": 6.151, "b": 6.2, "c": 7.812, "alpha": 96.53, "beta": 101.63, "gamma": 105.53}, "sites": [["Ba", "1a", 0, 0, 0], ["Cr", "2i", 0.3746, 0.6916, 0.2263], ["P", "2i", 0.181, 0.4619, 0.805], ["P", "2i", 0.4822, 0.2471, 0.3355], ["O", "2i", 0.0685, 0.684, 0.2703], ["O", "2i", 0.2138, 0.6395, 0.9675], ["O", "2i", 0.2574, 0.6019, 0.6559], ["O", "2i", 0.3156, 0.3649, 0.2386], ["O", "2i", 0.3297, 0.3028, 0.8398], ["O", "2i", 0.4314, 0.0193, 0.2155], ["O", "2i", 0.4664, 0.2329, 0.5226]], "relaxed_in": "r²SCAN+U (U = 1 eV on Cr)", "starting_structure": "a calculated one from the Materials Project"}, "ground_state": {"method": "r²SCAN+U", "program": "dft", "energy_above_hull_meV_per_atom": 0, "magnetic_order": "antiferromagnetic"}, "notes_on_the_results": {"notes": ["The direction of the lowest principal value lies 32° from the normal to a and c.", "The conductivity would be 14% higher without four-phonon scattering, and unchanged in the relaxation-time approximation.", "Our own correction for the longest sound waves, which phono3py's mesh samples poorly, gives 11% of the conductivity.", "Tunnelling isn't calculated again for the mean values without four-phonon scattering, with one isotope of each element and in grains, but is held at 0.46 W/(m K).", "By the fitted force constants, the lowest optical mode at Γ is 65 cm⁻¹, with 76% of its kinetic energy on Ba and 11% on O; and the lowest mode of the waves that double the cell, at q = (1/2, 1/2, 1/2), is 40 cm⁻¹, with 84% of its kinetic energy on Ba and 11% on O. Under 40 cm⁻¹ the fit can be off by tens of cm⁻¹, and can hide a weak instability.", "A separate calculation of its harmonic spectrum, by frozen waves, found no imaginary mode at its own wavevectors."]}, "run_times": {"this_property": ["Drawing of randomly displaced supercells: 6 s on 4 vCPUs (Intel Xeon).", "r²SCAN+U single point, 74 runs (spin-polarised): from 21 s (126 atoms, 2 k-points) to 3.4 min (210 atoms, 6 k-points) on 16 vCPUs (AMD EPYC), summing to 63 min.", "PBEsol+U single point, 2 runs (42 atoms, spin-polarised): 14 s (24 k-points) and 86 s (72 k-points) on 16 vCPUs.", "PBEsol+U relaxation (42 atoms, 24 k-points, spin-polarised, 6 steps): 27 s on 16 vCPUs (Intel Xeon).", "PBEsol+U single point with band energies, 2 runs (42 atoms, 72 k-points, spin-polarised): 46 s (bands at 9 k-points) and 70 s (bands at 78 k-points) on 16 vCPUs.", "PBEsol+U DFPT permittivity and Born charges with their ground state (42 atoms, 24 k-points, spin-polarised): 9.7 min on 16 vCPUs (AMD EPYC).", "phono3py and FourPhonon, phonon Boltzmann transport with three-phonon scattering and randomly sampled four-phonon processes, after a fit of force constants to given forces (21 atoms, 343 three-phonon q-points): 17 min on 16 vCPUs (Intel Xeon).", "Together these used 25 vCPU-hours."]}}